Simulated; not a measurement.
{"property": "formation energy of a vacancy, by several methods", "host": "ZrSiO4", "host_structure": "zircon-type", "defect": "neutral vacancy of O", "charge": 0, "unpaired_electrons": 0, "definition": "The energy to take one atom of O out of the crystal and into half a free O₂ molecule in its triplet, which each method calculates in a box of 11 Å at Γ, with no empirical correction. The vacancy was relaxed from one slightly shaken start, and no other form or spin was sought. The neutral state needn't be the stable one.", "in_every_method": "The structures are r²SCAN's, in fixed supercells on the host's r²SCAN lattice, and the other methods' values are at those. A method shares the doubts of those that it builds on. There is no zero-point, thermal or spin–orbit term, and the two functionals have no added dispersion term. The values are for supercells with no spin polarisation, and a state with opposite moments on two parts of the defect can be lower.", "check_against_measurements": "The measured energies are few and unsure, and were converted to these references. Those of O vacancies are in MgO, SrO, BaO, Cu₂O and ThO₂, where ThO₂'s is of an ionised vacancy, and the methods agree far better with each other than with MgO's, BaO's and ThO₂'s. Those of F centres are in CsCl, CsBr and CsI.", "methods": [{"method": "r²SCAN", "program": "dft", "how": "Plane-wave PAW DFT at 520 eV, in 324 sites. The structures were relaxed with Γ alone, and the value is from single points with one mean-value k-point.", "known_error": "It missed 5 measured O vacancies by 0.98 eV on average (at worst 1.89 too low), and 3 F centres by 0.27.", "formation_energy_eV": 6.08}, {"method": "HSE06", "program": "dft", "how": "r²SCAN's value, plus the change from r²SCAN to HSE06 in self-consistent single points, in 96 sites at 520 eV with 2×2×2 k-points.", "known_error": "It missed 5 measured O vacancies by 1.25 eV on average (at worst 2.31 too low), and 3 F centres by 0.53.", "formation_energy_eV": 5.91}, {"method": "RPA+ on r²SCAN's orbitals", "program": "dft", "how": "r²SCAN's value, plus the change from r²SCAN to exact exchange with random-phase correlation and a local short-range correction, evaluated once on r²SCAN's orbitals. That is for the whole cell of 96 sites at 500 eV, without the cores' correlation, at the one k-point (½, ½, 0).", "known_error": "It missed 5 measured O vacancies by 0.90 eV on average (at worst 1.82 too low), and 3 F centres by 0.13.", "formation_energy_eV": 6.09, "each_run_with_its_scf": ["18.6 minutes on 32 vCPUs, with 22 GiB", "19.2 minutes on 32 vCPUs, with 21 GiB", "0.5 minutes on 32 vCPUs, with 3 GiB"]}, {"method": "RPA+ on HSE06's orbitals", "program": "dft", "how": "HSE06's value, plus the change from HSE06 to exact exchange with random-phase correlation and a local short-range correction, evaluated once on HSE06's orbitals. That is for the whole cell of 96 sites at 500 eV, without the cores' correlation, at the one k-point (½, ½, 0).", "known_error": "It missed 5 measured O vacancies by 0.86 eV on average (at worst 1.76 too low), and 3 F centres by 0.12.", "formation_energy_eV": 6.16, "each_run_with_its_scf": ["22.9 minutes on 32 vCPUs, with 33 GiB", "21.1 minutes on 32 vCPUs, with 32 GiB", "1.1 minutes on 32 vCPUs, with 3 GiB"]}, {"method": "CCSD(T) embedded in RPA+", "program": "dft", "how": "The value in RPA+ on HSE06's orbitals, plus the change when coupled cluster with singles, doubles and perturbative triples replaces it for 56 electrons on and around 5 O, 1 Si and 2 Zr in the perfect crystal, and for the same region with its defect, in the same cell and at the same k-point. It keeps about 8 to 11 virtual natural orbitals for each occupied one, with an MP2 correction for more. The rest of the crystal stays in RPA+. The molecule is wholly in CCSD(T).", "known_error": "It missed 5 measured O vacancies by 0.84 eV on average (at worst 1.71 too low), and 3 F centres by 0.05. More virtual orbitals raised MgO's by 0.03 eV, but a Schottky pair's in NaCl by 0.27. No larger region was tried, and it could move a value by tenths of an eV.", "formation_energy_eV": 6.41, "each_run_with_its_scf_and_rpa": ["50.5 minutes on 32 vCPUs, with 34 GiB", "47.8 minutes on 32 vCPUs, with 32 GiB", "1.1 minutes on 32 vCPUs, with 3 GiB", "3.3 minutes on 32 vCPUs, with 8 GiB"]}], "warnings_in_those_runs": {"correlation_precision": "With these settings, the correlated method runs partly below double precision."}, "structures": {"about": "r²SCAN's places in the smaller cell, in Å, of the atoms near the change, in the perfect crystal and then with each defect. A star marks CCSD(T)'s region.", "unit_cell_ang": [[-3.312, 3.312, 2.994], [3.312, -3.312, 2.994], [3.312, 3.312, -2.994]], "supercell_ang": [[-6.624, 6.624, 5.988], [6.624, -6.624, 5.988], [6.624, 6.624, -5.988]], "atoms": ["O* 0.00 0.00 0.00 → absent", "Si* 0.00 1.22 1.07 → 0.00 1.02 0.96", "Zr* 0.00 -2.09 -0.42 → 0.00 -2.10 -0.40", "Zr* 0.00 1.22 -1.92 → 0.00 1.26 -1.93", "O* 0.00 2.44 0.00 → 0.00 2.37 -0.02", "O* 0.00 -0.87 -2.35 → 0.00 -0.85 -2.26", "O* -1.22 1.22 2.15 → -1.21 1.17 2.11", "O* 1.22 1.22 2.15 → 1.21 1.17 2.11", "O 1.22 -2.09 1.50 → 1.21 -2.08 1.49", "O -1.22 -2.09 1.50 → -1.22 -2.08 1.49", "O 2.09 1.22 -1.50 → 2.09 1.20 -1.49", "O -2.09 1.22 -1.50 → -2.09 1.20 -1.49", "O 2.09 -2.09 -0.85 → 2.09 -2.07 -0.84", "O -2.09 -2.09 -0.85 → -2.09 -2.07 -0.84"]}, "run_times": ["r²SCAN relaxation of the crystal, in the DFT code (12 atoms): 26 s on 16 vCPUs (AMD EPYC).", "r²SCAN relaxation, in the DFT code, 3 runs (2 to 323 atoms): 8 to 67 s each on 16 vCPUs (AMD EPYC).", "r²SCAN single point, in the DFT code, 5 runs (2 to 324 atoms): 11 to 88 s each on 16 vCPUs (AMD EPYC).", "HSE06 single point, in the DFT code, 3 runs (2 to 96 atoms): 15 to 114 s each on 16 vCPUs (AMD EPYC).", "RPA+ single point on r²SCAN's orbitals, in the DFT code, 2 runs (95 to 96 atoms): 1,120 to 1,153 s each on 32 vCPUs (AMD EPYC).", "RPA+ single point, in the DFT code, 2 runs (2 atoms): 34 to 67 s each on 32 vCPUs (Intel Xeon).", "RPA+ single point on HSE06's orbitals, in the DFT code, 2 runs (95 to 96 atoms): 1,270 to 1,378 s each on 32 vCPUs (AMD EPYC).", "CCSD(T) within RPA+ single point on HSE06's orbitals, in the DFT code, 2 runs (95 to 96 atoms): 2,871 to 3,031 s each on 32 vCPUs (AMD EPYC).", "CCSD(T) within RPA+ single point, in the DFT code (2 atoms): 201 s on 32 vCPUs (Intel Xeon)."]}